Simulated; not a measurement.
{"formula": "MoMn2", "space_group": "Fd-3m", "property": "electric field gradients and quadrupole couplings", "method": {"name": "r²SCAN", "program": "dft", "known_error": "In our tests on 74 crystals, none a known magnet or with a U, 83 quadrupole couplings lay typically 10% from the measured ones, but small ones can be far off, and in four salts with nearly degenerate d orbitals Fe's Mössbauer splittings were mostly 1.6 to 3 times too large."}, "notes": ["The gradients are for atoms at rest. Vzz is the tensor's principal value of largest size. A coupling is the size of eQVzz/h, for the isotope's tabulated quadrupole moment Q (Stone, IAEA, INDC(NDS)-0833, 2021).", "The gradients are those of the magnetic state, whose order, uneven filling of the orbitals or slight distortion can give a site a gradient or an asymmetry that the structure's symmetry forbids. Where it makes a site's atoms differ, the largest is given. An NQR line leaves out the hyperfine field of that order, which would split it.", "The remaining notes are on the crystal's structure and ground state.", "r²SCAN can give a metal moments that are too large, or that the real one lacks, and can choose the wrong order."], "caution": "Some of these results are doubtful; see the notes after them.", "structure": {"origin_choice": 2, "cell": {"a": 6.901}, "sites": [["Mo", "8a", 0.125, 0.125, 0.125], ["Mn", "16d", 0.5, 0.5, 0.5]], "relaxed_in": "r²SCAN", "starting_structure": "a calculated one from the Open Quantum Materials Database"}, "values": {"sites": {"Mo": {"Vzz_1e21_V_per_m2": 2.7, "asymmetry": 0.03, "isotope": "95Mo", "quadrupole_coupling_size_MHz": 1.43, "highest_NQR_line_MHz": 0.43}, "Mn": {"Vzz_1e21_V_per_m2": 0.88, "asymmetry": 0.6, "Vzz_axis": "along ⟨110⟩ (towards a neighbouring Mn)", "isotope": "55Mn", "quadrupole_coupling_size_MHz": 7.06, "highest_NQR_line_MHz": 2.0}}}, "ground_state": {"method": "r²SCAN", "program": "dft", "energy_above_hull_meV_per_atom": 128, "magnetic_order": "antiferromagnetic"}, "notes_on_the_results": {"notes": ["By Löwdin's projections, Mn's d orbitals hold 5.70 electrons, and dxy + dx²−y² − (dxz + dyz)/2 − dz² is 0.00, with z along the axis of Vzz. These counts move charge from anions to cations, so they compare only between sites with like neighbours, and to about 0.03 electron. A positive imbalance makes Vzz more positive, but uneven p orbitals, which aren't counted, often outweigh it.", "At Mo, a coarser mesh of k-points may change the gradient by up to a quarter, or by 0.04 × 10²¹ V/m² where it is small.", "The remaining notes are on the crystal's structure and ground state.", "Another structure of this formula, one built by analogy with a form of MoFe₂, in space group P6_3/mmc, lies 29 meV per atom below the crystal.", "In its magnetic order, a distortion strains the crystal by up to 0.5% and shifts atoms by up to 0.06 Å, which is averaged out in the structure that is given."]}, "run_times": {"this_property": ["r²SCAN single point with electric field gradients, 2 runs (12 atoms, spin-polarised): 20 s (490 k-points) and 30 s (1,210 k-points) on 16 vCPUs (AMD EPYC).", "r²SCAN single point (12 atoms, 490 k-points, spin-polarised): 24 s on 16 vCPUs (AMD EPYC).", "Together these used 20 vCPU-minutes."]}}